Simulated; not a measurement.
{"series": "on hydroxylated hexagonal La₂O₃(0001), with 10.0 OH per nm²: first a precursor of Hf binds at O–H and loses NMe₂ as HNMe₂; and in this step H₂O replaces the grafted group's NMe₂ with OH, releasing HNMe₂", "what_changes": "the rest of the precursor", "about": "These values are gathered from the members' own records, and the series may have further members that aren't given here. A pair of members is compared in the methods that have both. The methods disagree on it if two put it in opposite orders, each by more than any stated margin, and it's otherwise too close to tell if one is within that margin. Signs are counted likewise. A percentage is null where the mean size is within the margin. Agreement between methods doesn't show that they're right.", "quantities": [{"quantity": "the adsorption energy, in eV", "methods_and_checks": ["Plane-wave PAW DFT on slabs in the DFT code, with no zero-point terms. A learned potential proposed the structures, r²SCAN+rVV10 converged them, and any other method is a single point on those. This sort of step missed our check against measurements. Against 4 measured apparent activation energies, of silanes with silica's OH and of water with Al–CH₃, with zero-point terms added, r²SCAN+rVV10 was off by 0.27 eV on average (31% of their mean size), and too low in 2. On the same structures the error was 0.26 eV (30%) in HSE06-D3(BJ), 0.28 eV (33%) in rev-vdW-DF2, 0.48 eV (56%) in RPBE. Of 5 differences over 0.3 eV between those cases, r²SCAN+rVV10 had the right sign in 3, and was off by 0.45 eV (55%) on average. One reference was measured in supercritical CO₂, and one is our slope through two measured rates. No barrier of a metal precursor, or on a nitride, was checked. As a rough test of energies, one molecule's ligand exchanges in r²SCAN+rVV10 released this share of a whole cycle's measured heat, which includes the film's condensation: 72% for Al₂O₃. RPBE has no dispersion term, so can put a state that dispersion binds, as it does a large adsorbed molecule, far too high. The methods' agreement is therefore also counted without it."], "members": [{"member": "Hf(NMe₂)₄", "note": "Its own record lists a doubt. In its adsorbed state a bond of the surface's own has already changed. Its path starts with one bond already parted, for which no saddle was located. Its barrier is out of a deeper well, in which a bond has already changed.", "r²SCAN+rVV10": -0.93, "HSE06-D3(BJ)": -0.88, "rev-vdW-DF2": -0.81, "RPBE": -0.33, "ωB97M-V": -0.87}, {"member": "HfCp(NMe₂)₃", "note": "Its own record lists a doubt. In its adsorbed state a bond of the surface's own has already changed.", "r²SCAN+rVV10": -0.84, "HSE06-D3(BJ)": -0.73, "rev-vdW-DF2": -0.72, "RPBE": -0.32, "ωB97M-V": -0.78}], "agreement": {"margin": 0.03, "all methods but RPBE": {"on_each_member's_sign": {"agree": 2, "disagree": 0}, "on_each_pair's_order": {"agree": 1, "disagree": 0}}, "all methods": {"on_each_member's_sign": {"agree": 2, "disagree": 0}, "on_each_pair's_order": {"agree": 0, "disagree": 0, "too_close_to_tell": 1}}, "HSE06-D3(BJ) against r²SCAN+rVV10": {"on_each_member's_sign": {"agree": 2, "disagree": 0}, "on_each_pair's_order": {"agree": 1, "disagree": 0}, "mean_difference": 0.08, "mean_absolute_difference_as_percent_of_the_mean_size": 9.0, "mean_absolute_difference_in_changes_between_members_as_percent_of_their_mean_size": 66.7}, "rev-vdW-DF2 against r²SCAN+rVV10": {"on_each_member's_sign": {"agree": 2, "disagree": 0}, "on_each_pair's_order": {"agree": 1, "disagree": 0}, "mean_difference": 0.12, "mean_absolute_difference_as_percent_of_the_mean_size": 13.6, "mean_absolute_difference_in_changes_between_members_as_percent_of_their_mean_size": 0.0}, "ωB97M-V against r²SCAN+rVV10": {"on_each_member's_sign": {"agree": 2, "disagree": 0}, "on_each_pair's_order": {"agree": 1, "disagree": 0}, "mean_difference": 0.06, "mean_absolute_difference_as_percent_of_the_mean_size": 6.8, "mean_absolute_difference_in_changes_between_members_as_percent_of_their_mean_size": 0.0}, "RPBE against r²SCAN+rVV10": {"on_each_member's_sign": {"agree": 2, "disagree": 0}, "on_each_pair's_order": {"agree": 0, "disagree": 0, "too_close_to_tell": 1}, "mean_difference": 0.56, "mean_absolute_difference_as_percent_of_the_mean_size": 63.3, "mean_absolute_difference_in_changes_between_members_as_percent_of_their_mean_size": 88.9}}}, {"quantity": "the reaction energy, in eV", "methods_and_checks": ["Plane-wave PAW DFT on slabs in the DFT code, with no zero-point terms. A learned potential proposed the structures, r²SCAN+rVV10 converged them, and any other method is a single point on those. This sort of step missed our check against measurements. Against 4 measured apparent activation energies, of silanes with silica's OH and of water with Al–CH₃, with zero-point terms added, r²SCAN+rVV10 was off by 0.27 eV on average (31% of their mean size), and too low in 2. On the same structures the error was 0.26 eV (30%) in HSE06-D3(BJ), 0.28 eV (33%) in rev-vdW-DF2, 0.48 eV (56%) in RPBE. Of 5 differences over 0.3 eV between those cases, r²SCAN+rVV10 had the right sign in 3, and was off by 0.45 eV (55%) on average. One reference was measured in supercritical CO₂, and one is our slope through two measured rates. No barrier of a metal precursor, or on a nitride, was checked. As a rough test of energies, one molecule's ligand exchanges in r²SCAN+rVV10 released this share of a whole cycle's measured heat, which includes the film's condensation: 72% for Al₂O₃. RPBE has no dispersion term, so can put a state that dispersion binds, as it does a large adsorbed molecule, far too high. The methods' agreement is therefore also counted without it."], "members": [{"member": "Hf(NMe₂)₄", "note": "Its own record lists a doubt. Its barrier is out of a deeper well, in which a bond has already changed.", "r²SCAN+rVV10": -0.68, "HSE06-D3(BJ)": -0.63, "rev-vdW-DF2": -0.68, "RPBE": -1.12, "ωB97M-V": -0.67}, {"member": "HfCp(NMe₂)₃", "note": "Its own record lists a doubt.", "r²SCAN+rVV10": -1.34, "HSE06-D3(BJ)": -1.26, "rev-vdW-DF2": -1.23, "RPBE": -1.61, "ωB97M-V": -1.38}], "agreement": {"margin": 0.03, "all methods but RPBE": {"on_each_member's_sign": {"agree": 2, "disagree": 0}, "on_each_pair's_order": {"agree": 1, "disagree": 0}}, "all methods": {"on_each_member's_sign": {"agree": 2, "disagree": 0}, "on_each_pair's_order": {"agree": 1, "disagree": 0}}, "HSE06-D3(BJ) against r²SCAN+rVV10": {"on_each_member's_sign": {"agree": 2, "disagree": 0}, "on_each_pair's_order": {"agree": 1, "disagree": 0}, "mean_difference": 0.065, "mean_absolute_difference_as_percent_of_the_mean_size": 6.4, "mean_absolute_difference_in_changes_between_members_as_percent_of_their_mean_size": 4.5}, "rev-vdW-DF2 against r²SCAN+rVV10": {"on_each_member's_sign": {"agree": 2, "disagree": 0}, "on_each_pair's_order": {"agree": 1, "disagree": 0}, "mean_difference": 0.055, "mean_absolute_difference_as_percent_of_the_mean_size": 5.4, "mean_absolute_difference_in_changes_between_members_as_percent_of_their_mean_size": 16.7}, "ωB97M-V against r²SCAN+rVV10": {"on_each_member's_sign": {"agree": 2, "disagree": 0}, "on_each_pair's_order": {"agree": 1, "disagree": 0}, "mean_difference": -0.015, "mean_absolute_difference_as_percent_of_the_mean_size": 2.5, "mean_absolute_difference_in_changes_between_members_as_percent_of_their_mean_size": 7.6}, "RPBE against r²SCAN+rVV10": {"on_each_member's_sign": {"agree": 2, "disagree": 0}, "on_each_pair's_order": {"agree": 1, "disagree": 0}, "mean_difference": -0.355, "mean_absolute_difference_as_percent_of_the_mean_size": 35.1, "mean_absolute_difference_in_changes_between_members_as_percent_of_their_mean_size": 25.8}}}]}